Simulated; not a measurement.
{"series": "Hyperfine couplings: single H atoms in oxygen vacancies in amorphous In–Ga–Zn oxide (In:Ga:Zn = 2:3:1)", "what_changes": "the site", "about": "These values are gathered from the members' own records, and the series may have further members that aren't given here. A pair of members is compared in the methods that have both. The methods disagree on it if two put it in opposite orders, each by more than any stated margin, and it's otherwise too close to tell if one is within that margin. Signs are counted likewise. A percentage is null where the mean size is within the margin. Agreement between methods doesn't show that they're right.", "quantities": [{"quantity": "the standard deviation of the whole ESR pattern at charge 0 (with one electron trapped on metals), in mT", "methods_and_checks": ["Plane-wave PAW DFT in VASP 6.6.1, with the potentials In_d, Ga_d_GW, Zn, O and H, at 450 eV, in a periodic amorphous cell of about 72 metal atoms, made self-consistent at the one k-point (¼, ¼, ¼). Each run begins with a rough one in PBEsol, which in a charged cell gives a BRMIX warning, as it starts from neutral atoms. Every run is a single point at a structure that r²SCAN relaxed in our DFT code, in a cell that a learned potential had quenched. A defect's structure is a minimum from a search about one site. It needn't be the lowest there, nor its charge the stable one. The cell has one defect for about 100 O, and a uniform background cancels any charge. Its O are matched to the perfect film's by the least movement, which also names any vacant site, and a distance from the defect is from the nearest of that site and its H. r²SCAN and LAK are meta-GGAs, and HSE06 is a screened hybrid. A hyperfine coupling, as ESR or ENDOR sees it, is between the cell's one unpaired electron and a nucleus, with the atoms at rest, scalar relativity and no spin–orbit coupling. It has an isotropic (Fermi contact) part and a dipolar one, and its principal values include both. The core's polarisation is included for O, and left out for the metals. The nuclear g-factors are 5.586 for ¹H, −0.758 for ¹⁷O, 1.231 for ¹¹⁵In, 1.344 for ⁶⁹Ga and 0.350 for ⁶⁷Zn, from PySCF's table. An atom's spin is that within its own sphere, so the atoms' spins add up to less than one, and H's small sphere holds only about 37% of a neutral H atom's. The spread is the share of the atoms over which the spin lies, by the participation ratio of their spins' sizes. The pattern's standard deviation is that in field of all the ESR lines together, resolved splittings included, from the couplings of all the cell's In, Ga and H, taken as those isotopes, over all directions, at a g of 2 and in a much greater field. It isn't one line's width, and where one nucleus gives most of it, ESR may see separate lines. In, Ga and Zn count as bonded to O within 2.65, 2.35 and 2.5 Å, and to H within 2.45, 2.2 and 2.25, and H to O within 1.3. Such a form is almost never the stable one, and many sites have none. Of about 2,100, 99% lay over the mean of the two neighbouring charges in HSE06, and a neutral H atom by 1.7 to 3.2 eV. In eight small radicals in r²SCAN, each element's largest principal values were on average within 3% of those of PySCF with all electrons. In another, whose spin lies in a p orbital of O, r²SCAN's isotropic part there was 50% too large, and HSE06's 4%. At a Zn with spin in its d shell, the core's term that is left out can exceed the isotropic coupling. In six defects' cells in r²SCAN, four k-points moved the largest isotropic coupling by at most 3%, though in three the gap closed, so a larger cell, which wasn't tried, might not hold the electron so. LAK's and HSE06's values are at r²SCAN's structure, and would differ at their own. No second code has repeated a film. Against the largest principal values at ten nuclei, of interstitial Zn in ZnSe, H in CaF₂, muonium in MgO and the radicals ZnH, GaO and InO, HSE06's median miss was 5%, with eight within 30%, which passes our bars of 15% and three quarters. r²SCAN's was 5%, and LAK's 6%. But the only Ga and In among them, in GaO and InO, were 46 and 68% too small in HSE06, 30 and 44% in r²SCAN, and 10 and 12% in LAK. We found no measured coupling of a vacancy, or in a film."], "members": [{"member": "cell 1, site 82", "note": "Its form lies over another that a wider search found at its site."}, {"member": "cell 1, site 82, from a later search", "note": "Its form relaxes to another structure in HSE06."}, {"member": "cell 2, site 117", "note": "Its form is shallow in r²SCAN, and may ionise in a larger cell. Its form lies over another that a wider search found at its site.", "r²SCAN": 510.9, "LAK": 570.0, "HSE06": 604.1}, {"member": "cell 2, site 158"}, {"member": "cell 3, site 101", "r²SCAN": 589.2, "LAK": 601.8, "HSE06": 626.0}, {"member": "cell 3, site 127", "note": "Its form is shallow in r²SCAN, and may ionise in a larger cell. Its form is a separate and much higher structure.", "LAK": 125.9, "HSE06": 132.0}, {"member": "cell 4, site 146", "note": "Its form is shallow in r²SCAN, and may ionise in a larger cell.", "r²SCAN": 396.9, "LAK": 421.8, "HSE06": 426.7}, {"member": "cell 4, site 168"}, {"member": "cell 5, site 104", "note": "Its form is shallow in r²SCAN, and may ionise in a larger cell.", "r²SCAN": 172.4, "LAK": 171.3, "HSE06": 190.0}, {"member": "cell 5, site 122"}, {"member": "cell 5, site 133", "note": "Its form is shallow in r²SCAN, and may ionise in a larger cell.", "r²SCAN": 97.9, "LAK": 95.2, "HSE06": 104.9}, {"member": "cell 6, site 103"}, {"member": "cell 6, site 116"}, {"member": "cell 6, site 72", "note": "Its form lies over another that a wider search found at its site.", "r²SCAN": 66.3, "LAK": 65.7, "HSE06": 65.4}, {"member": "cell 6, site 72, from a later search", "r²SCAN": 108.7, "LAK": 101.9, "HSE06": 112.3}, {"member": "cell 7, site 124"}, {"member": "cell 7, site 93", "note": "Its form is shallow in r²SCAN, and may ionise in a larger cell. Its form is a separate and much higher structure.", "r²SCAN": 114.8, "LAK": 122.9, "HSE06": 119.8}, {"member": "cell 7, site 98", "note": "Its form is shallow in r²SCAN, and may ionise in a larger cell.", "r²SCAN": 79.7, "LAK": 75.6, "HSE06": 78.6}, {"member": "cell 8, site 117", "note": "Its form lies over another that a wider search found at its site."}, {"member": "cell 8, site 119", "note": "Its form is shallow in r²SCAN, and may ionise in a larger cell. Its form lies over another that a wider search found at its site.", "r²SCAN": 139.7, "LAK": 149.6, "HSE06": 142.5}, {"member": "cell 8, site 119, from a later search", "note": "Its form is shallow in r²SCAN, and may ionise in a larger cell.", "r²SCAN": 787.2, "LAK": 851.6, "HSE06": 845.2}, {"member": "cell 8, site 137", "note": "Its form is a separate and much higher structure."}]}, {"quantity": "¹H's isotropic coupling at an H that isn't a hydroxyl's at charge 0 (with one electron trapped on metals), in MHz", "methods_and_checks": ["Plane-wave PAW DFT in VASP 6.6.1, with the potentials In_d, Ga_d_GW, Zn, O and H, at 450 eV, in a periodic amorphous cell of about 72 metal atoms, made self-consistent at the one k-point (¼, ¼, ¼). Each run begins with a rough one in PBEsol, which in a charged cell gives a BRMIX warning, as it starts from neutral atoms. Every run is a single point at a structure that r²SCAN relaxed in our DFT code, in a cell that a learned potential had quenched. A defect's structure is a minimum from a search about one site. It needn't be the lowest there, nor its charge the stable one. The cell has one defect for about 100 O, and a uniform background cancels any charge. Its O are matched to the perfect film's by the least movement, which also names any vacant site, and a distance from the defect is from the nearest of that site and its H. r²SCAN and LAK are meta-GGAs, and HSE06 is a screened hybrid. A hyperfine coupling, as ESR or ENDOR sees it, is between the cell's one unpaired electron and a nucleus, with the atoms at rest, scalar relativity and no spin–orbit coupling. It has an isotropic (Fermi contact) part and a dipolar one, and its principal values include both. The core's polarisation is included for O, and left out for the metals. The nuclear g-factors are 5.586 for ¹H, −0.758 for ¹⁷O, 1.231 for ¹¹⁵In, 1.344 for ⁶⁹Ga and 0.350 for ⁶⁷Zn, from PySCF's table. An atom's spin is that within its own sphere, so the atoms' spins add up to less than one, and H's small sphere holds only about 37% of a neutral H atom's. The spread is the share of the atoms over which the spin lies, by the participation ratio of their spins' sizes. The pattern's standard deviation is that in field of all the ESR lines together, resolved splittings included, from the couplings of all the cell's In, Ga and H, taken as those isotopes, over all directions, at a g of 2 and in a much greater field. It isn't one line's width, and where one nucleus gives most of it, ESR may see separate lines. In, Ga and Zn count as bonded to O within 2.65, 2.35 and 2.5 Å, and to H within 2.45, 2.2 and 2.25, and H to O within 1.3. Such a form is almost never the stable one, and many sites have none. Of about 2,100, 99% lay over the mean of the two neighbouring charges in HSE06, and a neutral H atom by 1.7 to 3.2 eV. In eight small radicals in r²SCAN, each element's largest principal values were on average within 3% of those of PySCF with all electrons. In another, whose spin lies in a p orbital of O, r²SCAN's isotropic part there was 50% too large, and HSE06's 4%. At a Zn with spin in its d shell, the core's term that is left out can exceed the isotropic coupling. In six defects' cells in r²SCAN, four k-points moved the largest isotropic coupling by at most 3%, though in three the gap closed, so a larger cell, which wasn't tried, might not hold the electron so. LAK's and HSE06's values are at r²SCAN's structure, and would differ at their own. No second code has repeated a film. Against the largest principal values at ten nuclei, of interstitial Zn in ZnSe, H in CaF₂, muonium in MgO and the radicals ZnH, GaO and InO, HSE06's median miss was 5%, with eight within 30%, which passes our bars of 15% and three quarters. r²SCAN's was 5%, and LAK's 6%. But the only Ga and In among them, in GaO and InO, were 46 and 68% too small in HSE06, 30 and 44% in r²SCAN, and 10 and 12% in LAK. We found no measured coupling of a vacancy, or in a film."], "members": [{"note": "Its form lies over another that a wider search found at its site.", "HSE06": 9.0}, {"note": "Its form relaxes to another structure in HSE06."}, {"note": "Its form is shallow in r²SCAN, and may ionise in a larger cell. Its form lies over another that a wider search found at its site.", "r²SCAN": 17.0, "HSE06": 13.0}, {"r²SCAN": 43.0, "LAK": 38.0, "HSE06": 33.0}, {"r²SCAN": 7.0, "LAK": 6.0, "HSE06": 5.0}, {"note": "Its form is shallow in r²SCAN, and may ionise in a larger cell. Its form is a separate and much higher structure.", "r²SCAN": 6.0, "LAK": 5.0, "HSE06": 4.0}, {"note": "Its form is shallow in r²SCAN, and may ionise in a larger cell.", "r²SCAN": 66.0, "LAK": 65.0, "HSE06": 58.0}, {"r²SCAN": 368.0, "LAK": 340.0, "HSE06": 343.0}, {"note": "Its form is shallow in r²SCAN, and may ionise in a larger cell.", "r²SCAN": 31.0, "LAK": 27.0, "HSE06": 25.0}, {"r²SCAN": 5.0, "LAK": 4.0, "HSE06": 4.0}, {"note": "Its form is shallow in r²SCAN, and may ionise in a larger cell.", "r²SCAN": 113.0, "LAK": 105.0, "HSE06": 100.0}, {"r²SCAN": 297.0, "LAK": 270.0, "HSE06": 281.0}, {"r²SCAN": 37.0, "LAK": 41.0, "HSE06": 29.0}, {"note": "Its form lies over another that a wider search found at its site.", "r²SCAN": 79.0, "LAK": 75.0, "HSE06": 64.0}, {"r²SCAN": 20.0, "HSE06": 16.0}, {"r²SCAN": 96.0, "LAK": 81.0, "HSE06": 91.0}, {"note": "Its form is shallow in r²SCAN, and may ionise in a larger cell. Its form is a separate and much higher structure.", "r²SCAN": 48.0, "LAK": 42.0, "HSE06": 40.0}, {"note": "Its form is shallow in r²SCAN, and may ionise in a larger cell.", "r²SCAN": 29.0, "LAK": 25.0, "HSE06": 22.0}, {"note": "Its form lies over another that a wider search found at its site.", "r²SCAN": 5.0, "LAK": 4.0, "HSE06": 4.0}, {"note": "Its form is shallow in r²SCAN, and may ionise in a larger cell. Its form lies over another that a wider search found at its site.", "r²SCAN": 197.0, "LAK": 198.0, "HSE06": 186.0}, {"note": "Its form is shallow in r²SCAN, and may ionise in a larger cell.", "r²SCAN": 64.0, "LAK": 62.0, "HSE06": 56.0}, {"note": "Its form is a separate and much higher structure.", "r²SCAN": 96.0, "LAK": 92.0, "HSE06": 84.0}]}, {"quantity": "¹¹⁵In's isotropic coupling at the metal with the most spin at charge 0 (with one electron trapped on metals), in MHz", "methods_and_checks": ["Plane-wave PAW DFT in VASP 6.6.1, with the potentials In_d, Ga_d_GW, Zn, O and H, at 450 eV, in a periodic amorphous cell of about 72 metal atoms, made self-consistent at the one k-point (¼, ¼, ¼). Each run begins with a rough one in PBEsol, which in a charged cell gives a BRMIX warning, as it starts from neutral atoms. Every run is a single point at a structure that r²SCAN relaxed in our DFT code, in a cell that a learned potential had quenched. A defect's structure is a minimum from a search about one site. It needn't be the lowest there, nor its charge the stable one. The cell has one defect for about 100 O, and a uniform background cancels any charge. Its O are matched to the perfect film's by the least movement, which also names any vacant site, and a distance from the defect is from the nearest of that site and its H. r²SCAN and LAK are meta-GGAs, and HSE06 is a screened hybrid. A hyperfine coupling, as ESR or ENDOR sees it, is between the cell's one unpaired electron and a nucleus, with the atoms at rest, scalar relativity and no spin–orbit coupling. It has an isotropic (Fermi contact) part and a dipolar one, and its principal values include both. The core's polarisation is included for O, and left out for the metals. The nuclear g-factors are 5.586 for ¹H, −0.758 for ¹⁷O, 1.231 for ¹¹⁵In, 1.344 for ⁶⁹Ga and 0.350 for ⁶⁷Zn, from PySCF's table. An atom's spin is that within its own sphere, so the atoms' spins add up to less than one, and H's small sphere holds only about 37% of a neutral H atom's. The spread is the share of the atoms over which the spin lies, by the participation ratio of their spins' sizes. The pattern's standard deviation is that in field of all the ESR lines together, resolved splittings included, from the couplings of all the cell's In, Ga and H, taken as those isotopes, over all directions, at a g of 2 and in a much greater field. It isn't one line's width, and where one nucleus gives most of it, ESR may see separate lines. In, Ga and Zn count as bonded to O within 2.65, 2.35 and 2.5 Å, and to H within 2.45, 2.2 and 2.25, and H to O within 1.3. Such a form is almost never the stable one, and many sites have none. Of about 2,100, 99% lay over the mean of the two neighbouring charges in HSE06, and a neutral H atom by 1.7 to 3.2 eV. In eight small radicals in r²SCAN, each element's largest principal values were on average within 3% of those of PySCF with all electrons. In another, whose spin lies in a p orbital of O, r²SCAN's isotropic part there was 50% too large, and HSE06's 4%. At a Zn with spin in its d shell, the core's term that is left out can exceed the isotropic coupling. In six defects' cells in r²SCAN, four k-points moved the largest isotropic coupling by at most 3%, though in three the gap closed, so a larger cell, which wasn't tried, might not hold the electron so. LAK's and HSE06's values are at r²SCAN's structure, and would differ at their own. No second code has repeated a film. Against the largest principal values at ten nuclei, of interstitial Zn in ZnSe, H in CaF₂, muonium in MgO and the radicals ZnH, GaO and InO, HSE06's median miss was 5%, with eight within 30%, which passes our bars of 15% and three quarters. r²SCAN's was 5%, and LAK's 6%. But the only Ga and In among them, in GaO and InO, were 46 and 68% too small in HSE06, 30 and 44% in r²SCAN, and 10 and 12% in LAK. We found no measured coupling of a vacancy, or in a film."], "members": [{"member": "cell 1, site 82, In 5 (4 O)", "note": "Its form lies over another that a wider search found at its site.", "r²SCAN": 2015.0, "LAK": 1905.0, "HSE06": 2063.0}, {"member": "cell 1, site 82, from a later search, In 5 (4 O)", "note": "Its form relaxes to another structure in HSE06.", "r²SCAN": 1986.0, "LAK": 1872.0, "HSE06": 2029.0}, {"note": "Its form is shallow in r²SCAN, and may ionise in a larger cell. Its form lies over another that a wider search found at its site.", "r²SCAN": 4943.0, "LAK": 5535.0, "HSE06": 5868.0}, {"member": "cell 3, site 101, In 13 (3 O)", "r²SCAN": 5739.0, "LAK": 5862.0, "HSE06": 6098.0}, {"member": "cell 4, site 146, In 23 (4 O)", "note": "Its form is shallow in r²SCAN, and may ionise in a larger cell.", "r²SCAN": 3766.0, "LAK": 4051.0, "HSE06": 4074.0}, {"member": "cell 5, site 104, In 5 (4 O)", "note": "Its form is shallow in r²SCAN, and may ionise in a larger cell.", "r²SCAN": 1650.0, "LAK": 1644.0, "HSE06": 1828.0}, {"r²SCAN": 4311.0, "LAK": 4414.0, "HSE06": 4584.0}, {"note": "Its form lies over another that a wider search found at its site.", "r²SCAN": 2586.0, "LAK": 2564.0, "HSE06": 2706.0}, {"member": "cell 8, site 119, from a later search, In 20 (4 O)", "note": "Its form is shallow in r²SCAN, and may ionise in a larger cell.", "r²SCAN": 7667.0, "LAK": 8297.0, "HSE06": 8234.0}], "agreement": {"all methods": {"on_each_member's_sign": {"agree": 9, "disagree": 0}, "on_each_pair's_order": {"agree": 36, "disagree": 0}}, "LAK against r²SCAN": {"on_each_member's_sign": {"agree": 9, "disagree": 0}, "on_each_pair's_order": {"agree": 36, "disagree": 0}, "mean_difference": 165.0, "mean_absolute_difference_as_percent_of_the_mean_size": 5.7, "mean_absolute_difference_in_changes_between_members_as_percent_of_their_mean_size": 13.6}, "HSE06 against r²SCAN": {"on_each_member's_sign": {"agree": 9, "disagree": 0}, "on_each_pair's_order": {"agree": 36, "disagree": 0}, "mean_difference": 313.0, "mean_absolute_difference_as_percent_of_the_mean_size": 8.1, "mean_absolute_difference_in_changes_between_members_as_percent_of_their_mean_size": 13.3}}}, {"quantity": "⁶⁹Ga's isotropic coupling at the metal with the most spin at charge 0 (with one electron trapped on metals), in MHz", "methods_and_checks": ["Plane-wave PAW DFT in VASP 6.6.1, with the potentials In_d, Ga_d_GW, Zn, O and H, at 450 eV, in a periodic amorphous cell of about 72 metal atoms, made self-consistent at the one k-point (¼, ¼, ¼). Each run begins with a rough one in PBEsol, which in a charged cell gives a BRMIX warning, as it starts from neutral atoms. Every run is a single point at a structure that r²SCAN relaxed in our DFT code, in a cell that a learned potential had quenched. A defect's structure is a minimum from a search about one site. It needn't be the lowest there, nor its charge the stable one. The cell has one defect for about 100 O, and a uniform background cancels any charge. Its O are matched to the perfect film's by the least movement, which also names any vacant site, and a distance from the defect is from the nearest of that site and its H. r²SCAN and LAK are meta-GGAs, and HSE06 is a screened hybrid. A hyperfine coupling, as ESR or ENDOR sees it, is between the cell's one unpaired electron and a nucleus, with the atoms at rest, scalar relativity and no spin–orbit coupling. It has an isotropic (Fermi contact) part and a dipolar one, and its principal values include both. The core's polarisation is included for O, and left out for the metals. The nuclear g-factors are 5.586 for ¹H, −0.758 for ¹⁷O, 1.231 for ¹¹⁵In, 1.344 for ⁶⁹Ga and 0.350 for ⁶⁷Zn, from PySCF's table. An atom's spin is that within its own sphere, so the atoms' spins add up to less than one, and H's small sphere holds only about 37% of a neutral H atom's. The spread is the share of the atoms over which the spin lies, by the participation ratio of their spins' sizes. The pattern's standard deviation is that in field of all the ESR lines together, resolved splittings included, from the couplings of all the cell's In, Ga and H, taken as those isotopes, over all directions, at a g of 2 and in a much greater field. It isn't one line's width, and where one nucleus gives most of it, ESR may see separate lines. In, Ga and Zn count as bonded to O within 2.65, 2.35 and 2.5 Å, and to H within 2.45, 2.2 and 2.25, and H to O within 1.3. Such a form is almost never the stable one, and many sites have none. Of about 2,100, 99% lay over the mean of the two neighbouring charges in HSE06, and a neutral H atom by 1.7 to 3.2 eV. In eight small radicals in r²SCAN, each element's largest principal values were on average within 3% of those of PySCF with all electrons. In another, whose spin lies in a p orbital of O, r²SCAN's isotropic part there was 50% too large, and HSE06's 4%. At a Zn with spin in its d shell, the core's term that is left out can exceed the isotropic coupling. In six defects' cells in r²SCAN, four k-points moved the largest isotropic coupling by at most 3%, though in three the gap closed, so a larger cell, which wasn't tried, might not hold the electron so. LAK's and HSE06's values are at r²SCAN's structure, and would differ at their own. No second code has repeated a film. Against the largest principal values at ten nuclei, of interstitial Zn in ZnSe, H in CaF₂, muonium in MgO and the radicals ZnH, GaO and InO, HSE06's median miss was 5%, with eight within 30%, which passes our bars of 15% and three quarters. r²SCAN's was 5%, and LAK's 6%. But the only Ga and In among them, in GaO and InO, were 46 and 68% too small in HSE06, 30 and 44% in r²SCAN, and 10 and 12% in LAK. We found no measured coupling of a vacancy, or in a film."], "members": [{"r²SCAN": 950.0, "LAK": 963.0, "HSE06": 940.0}, {"member": "cell 3, site 127, Ga 29 (3 O)", "note": "Its form is shallow in r²SCAN, and may ionise in a larger cell. Its form is a separate and much higher structure.", "r²SCAN": 2794.0, "LAK": 3082.0, "HSE06": 3236.0}, {"r²SCAN": 894.0, "LAK": 927.0, "HSE06": 860.0}, {"member": "cell 5, site 133, Ga 47 (3 O)", "note": "Its form is shallow in r²SCAN, and may ionise in a larger cell.", "r²SCAN": 1565.0, "LAK": 1624.0, "HSE06": 1567.0}, {"r²SCAN": 1605.0, "LAK": 1734.0, "HSE06": 1588.0}, {"r²SCAN": 3389.0, "LAK": 3523.0, "HSE06": 3479.0}, {"member": "cell 6, site 72, Ga 54 (3 O)", "note": "Its form lies over another that a wider search found at its site.", "r²SCAN": 1492.0, "LAK": 1499.0, "HSE06": 1474.0}, {"member": "cell 6, site 72, from a later search, Ga 54 (3 O)", "r²SCAN": 1701.0, "LAK": 1759.0, "HSE06": 1699.0}, {"r²SCAN": 1740.0, "LAK": 1872.0, "HSE06": 1755.0}, {"member": "cell 7, site 93, Ga 26 (3 O)", "note": "Its form is shallow in r²SCAN, and may ionise in a larger cell. Its form is a separate and much higher structure.", "r²SCAN": 2753.0, "LAK": 2987.0, "HSE06": 2889.0}, {"member": "cell 7, site 98, Ga 28 (3 O)", "note": "Its form is shallow in r²SCAN, and may ionise in a larger cell.", "r²SCAN": 1504.0, "LAK": 1563.0, "HSE06": 1600.0}, {"member": "cell 8, site 119, Ga 48 (3 O)", "note": "Its form is shallow in r²SCAN, and may ionise in a larger cell. Its form lies over another that a wider search found at its site.", "r²SCAN": 3378.0, "LAK": 3603.0, "HSE06": 3450.0}, {"note": "Its form is a separate and much higher structure.", "r²SCAN": 3165.0, "LAK": 3380.0, "HSE06": 3191.0}], "agreement": {"all methods": {"on_each_member's_sign": {"agree": 13, "disagree": 0}, "on_each_pair's_order": {"agree": 74, "disagree": 4}}, "LAK against r²SCAN": {"on_each_member's_sign": {"agree": 13, "disagree": 0}, "on_each_pair's_order": {"agree": 77, "disagree": 1}, "mean_absolute_difference_as_percent_of_the_mean_size": 5.9, "mean_absolute_difference_in_changes_between_members_as_percent_of_their_mean_size": 10.6}, "HSE06 against r²SCAN": {"on_each_member's_sign": {"agree": 13, "disagree": 0}, "on_each_pair's_order": {"agree": 75, "disagree": 3}, "mean_difference": 61.4, "mean_absolute_difference_as_percent_of_the_mean_size": 3.6, "mean_absolute_difference_in_changes_between_members_as_percent_of_their_mean_size": 11.3}}}]}